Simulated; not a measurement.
{"material": "amorphous Dy₂Si₂O₇ on 3C-SiC", "family": "amorphous insulators on silicon, germanium and other cubic channels", "design": {"channel": "3C-SiC", "host": "Dy", "guest": "Si", "share": 0.5, "nitrogen": 0}, "what": "one periodic stack of amorphous Dy₂Si₂O₇ and 3C-SiC(001), with two interfaces", "formula": "Dy16C60O76Si86", "method": "A stack is periodic, with two abrupt interfaces on 3C-SiC(001), and has no native oxide, interlayer, hydrogen or fixed charge. Both of the channel's faces end in Si. The insulator has just enough extra anions to take the electrons of the faces' cut bonds. The insulator was melted and quenched between the faces by the learned potential PET-MAD, with every mass set to 25 u, under restraints that keep the channel whole, its back bonds free of anions, the anions apart and the film unpolarised. Then r²SCAN relaxed it for up to about eight steps at one k-point, with the channel's inner planes held, and lined up the two sides by the potentials at their atoms. The insulator's edges are medians over 6 cells of the glass alone, which PET-MAD quenched and r²SCAN relaxed. They are from PBE0 with 1/ε∞ of exact exchange, in one snapshot of PET-MAD's zero-point and 300 K vibrations. The channel's edges are HSE06's at r²SCAN's lattice, with the valence edge raised as spin–orbit coupling raises r²SCAN's. The code is our DFT code, but for the channel's lattice and spin–orbit shift and the glass's ε∞, which are VASP's.", "check_against_measurements": {"summary": "This method failed its check, against internal photoemission from one group on 12 channels and photoemission from seven groups on silicon. Between channels, a change in the insulator's conduction edge over the channel's valence edge was 0.68 eV off (root mean square), where 0.5 was allowed and predicting no change gives 0.70. A change of insulator was 0.69 eV off for electrons, against 0.64, and 0.87 for holes, against 0.92. Without silica, both were about twice as far off as predicting no change. Against internal photoemission, the conduction edges of insulators other than silica lay 0.5 eV too low on silicon, on average, and 0.5 eV too high on germanium. Barriers for holes were 0.7 eV too high on average, and Al₂O₃'s and HfO₂'s on silicon 0.9 to 2.3 eV too high. Nine of the alloy channels weren't compared, SiGe among them. The channel's gap, which the barrier for electrons subtracts, is unchecked, as are the density, the permittivity and the bonds.", "properties": {}}, "known_limit": "Where our DFT code holds a lanthanide's 4f shell in the core, it uses pslibrary's PAW files with an added f projector. That projector was set by agreement with VASP, so a repeat in VASP isn't wholly independent.", "caveats": ["The potential feels no long-range field, and it sets where the ions near the interface end up, and so the interface's dipole. Melting eight pairs again in r²SCAN moved their mean barriers by up to 0.7 eV, and the standard errors leave that out.", "A stack has a gap if r²SCAN gives it over 0.3 eV at its one k-point. The others are averaged in, and the mean is unsound if they are the majority.", "The learned potential treated Dy as Y. DFT has Dy with its 4f shell in the core, so the edges leave out any 4f levels.", "By our own rule, a cell is partly crystallised if its cations' strongest Bragg peak is over half a perfect crystal's. Glassy ones have 0.15 to 0.4 of it, and some lie between.", "The hybrid's gaps of these glasses can miss those of real films by about 2 eV either way. Silica's is 9.9 eV against a measured 8.9 (Afanas'ev and Stesmans, 2000)."], "against_photoemission": "This very pair wasn't compared. In the check's SiO₂ on 3C-SiC, the insulator's conduction edge over the channel's valence edge is within 0.1 eV of one group's measured value, and the barrier for holes is 1.09 eV above what follows from that group's gap of the insulator. This design may miss by another amount.", "this_stack": {"electron_barrier_ev": 3.479, "hole_barrier_ev": 1.557, "r2scan_gap_at_one_k_point_ev": 2.408}, "mean_of_all_stacks": {"electron_barrier_ev": 3.267, "hole_barrier_ev": 1.771, "percent_with_a_gap": 100.0}, "partly_crystallised": false, "strongest_bragg_peak_of_the_cations": 0.271, "mean_atom_of_the_channel_faces": {"bonds_to_insulator_anions": 2.0, "bonds_to_insulator_cations": 0.0, "bonds_along_the_face": 0.0, "share_with_under_four_bonds": 0.0}, "largest_force_left_ev_angstrom": 0.053, "quench_ps": 13.8, "structure_from_learned_potential": {"lattice_angstrom": [[8.708, 4.354, 0.0], [-4.354, 8.708, 0.0], [0.0, 0.0, 31.018]], "sites_fractional": [["Si", 0.029, 0.0152, 0.4254], ["Si", 0.3064, 0.1014, 0.4121], ["Si", 0.2146, 0.4054, 0.4135], ["Si", 0.4894, 0.4945, 0.4159], ["Si", 0.4003, 0.7984, 0.4127], ["Si", 0.6732, 0.8967, 0.4258], ["Si", 0.5781, 0.1963, 0.4185], ["Si", 0.9302, 0.3157, 0.4309], ["Si", 0.7697, 0.5907, 0.4265], ["Si", 0.1238, 0.7111, 0.4272], ["C", 0.2539, 0.2528, 0.3807], ["C", 0.35, 0.9495, 0.3809], ["C", 0.4477, 0.6457, 0.3819], ["C", 0.5457, 0.3469, 0.3831], ["C", 0.6463, 0.0472, 0.3871], ["C", 0.747, 0.7499, 0.3908], ["C", 0.8511, 0.4504, 0.3918], ["C", 0.9542, 0.1571, 0.3912], ["C", 0.0539, 0.8536, 0.3906], ["C", 0.1504, 0.5595, 0.3869], ["Si", 0.0972, 0.2016, 0.3504], ["Si", 0.1962, 0.8991, 0.3498], ["Si", 0.2975, 0.601, 0.3489], ["Si", 0.402, 0.3004, 0.3474], ["Si", 0.5032, 0.9998, 0.3489], ["Si", 0.6026, 0.6997, 0.3506], ["Si", 0.7032, 0.3977, 0.3521], ["Si", 0.8016, 0.1013, 0.3538], ["Si", 0.8995, 0.8007, 0.3544], ["Si", 0.9972, 0.5034, 0.3528], ["C", 0.15, 0.05, 0.3158], ["C", 0.45, 0.15, 0.3158], ["C", 0.35, 0.45, 0.3158], ["C", 0.65, 0.55, 0.3158], ["C", 0.55, 0.85, 0.3158], ["C", 0.85, 0.95, 0.3158], ["C", 0.75, 0.25, 0.3158], ["C", 0.05, 0.35, 0.3158], ["C", 0.95, 0.65, 0.3158], ["C", 0.25, 0.75, 0.3158], ["Si", 0.0, 0.0, 0.2807], ["Si", 0.3, 0.1, 0.2807], ["Si", 0.2, 0.4, 0.2807], ["Si", 0.5, 0.5, 0.2807], ["Si", 0.4, 0.8, 0.2807], ["Si", 0.7, 0.9, 0.2807], ["Si", 0.6, 0.2, 0.2807], ["Si", 0.9, 0.3, 0.2807], ["Si", 0.8, 0.6, 0.2807], ["Si", 0.1, 0.7, 0.2807], ["C", 0.25, 0.25, 0.2457], ["C", 0.35, 0.95, 0.2457], ["C", 0.45, 0.65, 0.2457], ["C", 0.55, 0.35, 0.2457], ["C", 0.65, 0.05, 0.2457], ["C", 0.75, 0.75, 0.2457], ["C", 0.85, 0.45, 0.2457], ["C", 0.95, 0.15, 0.2457], ["C", 0.05, 0.85, 0.2457], ["C", 0.15, 0.55, 0.2457], ["Si", 0.1, 0.2, 0.2106], ["Si", 0.2, 0.9, 0.2106], ["Si", 0.3, 0.6, 0.2106], ["Si", 0.4, 0.3, 0.2106], ["Si", 0.5, 1.0, 0.2106], ["Si", 0.6, 0.7, 0.2106], ["Si", 0.7, 0.4, 0.2106], ["Si", 0.8, 0.1, 0.2106], ["Si", 0.9, 0.8, 0.2106], ["Si", 1.0, 0.5, 0.2106], ["C", 0.15, 0.05, 0.1755], ["C", 0.45, 0.15, 0.1755], ["C", 0.35, 0.45, 0.1755], ["C", 0.65, 0.55, 0.1755], ["C", 0.55, 0.85, 0.1755], ["C", 0.85, 0.95, 0.1755], ["C", 0.75, 0.25, 0.1755], ["C", 0.05, 0.35, 0.1755], ["C", 0.95, 0.65, 0.1755], ["C", 0.25, 0.75, 0.1755], ["Si", 0.0, 0.0, 0.1404], ["Si", 0.3, 0.1, 0.1404], ["Si", 0.2, 0.4, 0.1404], ["Si", 0.5, 0.5, 0.1404], ["Si", 0.4, 0.8, 0.1404], ["Si", 0.7, 0.9, 0.1404], ["Si", 0.6, 0.2, 0.1404], ["Si", 0.9, 0.3, 0.1404], ["Si", 0.8, 0.6, 0.1404], ["Si", 0.1, 0.7, 0.1404], ["C", 0.25, 0.25, 0.1053], ["C", 0.35, 0.95, 0.1053], ["C", 0.45, 0.65, 0.1053], ["C", 0.55, 0.35, 0.1053], ["C", 0.65, 0.05, 0.1053], ["C", 0.75, 0.75, 0.1053], ["C", 0.85, 0.45, 0.1053], ["C", 0.95, 0.15, 0.1053], ["C", 0.05, 0.85, 0.1053], ["C", 0.15, 0.55, 0.1053], ["Si", 0.0976, 0.1987, 0.0701], ["Si", 0.1948, 0.8997, 0.0693], ["Si", 0.3023, 0.5983, 0.0707], ["Si", 0.4038, 0.2996, 0.0699], ["Si", 0.4996, 0.9987, 0.0719], ["Si", 0.5994, 0.7013, 0.0711], ["Si", 0.6946, 0.4015, 0.0693], ["Si", 0.7979, 0.1021, 0.0698], ["Si", 0.9042, 0.8022, 0.069], ["Si", 0.0003, 0.5017, 0.0706], ["C", 0.1409, 0.0484, 0.0317], ["C", 0.4478, 0.1438, 0.0373], ["C", 0.3572, 0.4497, 0.0331], ["C", 0.6484, 0.556, 0.0347], ["C", 0.5491, 0.8506, 0.0362], ["C", 0.8514, 0.9532, 0.0337], ["C", 0.7394, 0.252, 0.0325], ["C", 0.0472, 0.3509, 0.0364], ["C", 0.9558, 0.6518, 0.0326], ["C", 0.2498, 0.7473, 0.0361], ["Si", 0.9803, 0.0297, 0.9944], ["Si", 0.2986, 0.1017, 0.0013], ["Si", 0.2026, 0.3866, 0.0027], ["Si", 0.4988, 0.5308, 0.9971], ["Si", 0.3929, 0.8161, 0.003], ["Si", 0.702, 0.8902, 0.0021], ["Si", 0.5925, 0.1691, 0.9986], ["Si", 0.8919, 0.3169, 0.0018], ["Si", 0.7999, 0.603, 0.0006], ["Si", 0.1186, 0.6719, 0.9987], ["O", 0.849, 0.4593, 0.9757], ["O", 0.7259, 0.9267, 0.4738], ["O", 0.4346, 0.682, 0.9733], ["O", 0.82, 0.2477, 0.8279], ["O", 0.9003, 0.1549, 0.7543], ["O", 0.0941, 0.8665, 0.5493], ["O", 0.7481, 0.7474, 0.9758], ["Si", 0.8829, 0.0035, 0.7347], ["Dy", 0.2483, 0.7139, 0.5306], ["O", 0.351, 0.4436, 0.4434], ["Si", 0.1132, 0.0135, 0.8468], ["O", 0.6769, 0.4395, 0.7755], ["Si", 0.4603, 0.8327, 0.6318], ["O", 0.9367, 0.1831, 0.973], ["O", 0.7407, 0.693, 0.5487], ["O", 0.4395, 0.0972, 0.8894], ["O", 0.2112, 0.9662, 0.806], ["O", 0.7091, 0.2811, 0.5553], ["O", 0.2333, 0.6123, 0.5973], ["O", 0.6174, 0.54, 0.4448], ["O", 0.4599, 0.115, 0.807], ["Dy", 0.3951, 0.5297, 0.6458], ["O", 0.5817, 0.5699, 0.8488], ["Si", 0.0349, 0.0165, 0.5635], ["O", 0.4938, 0.2291, 0.9613], ["O", 0.538, 0.7003, 0.6077], ["O", 0.2111, 0.4647, 0.5314], ["O", 0.4037, 0.3582, 0.8864], ["Si", 0.15, 0.4747, 0.5809], ["O", 0.8719, 0.9955, 0.5543], ["Dy", 0.9565, 0.738, 0.8208], ["O", 0.8093, 0.7169, 0.6974], ["O", 0.8917, 0.3175, 0.4822], ["O", 0.6575, 0.0283, 0.9748], ["O", 0.6644, 0.0082, 0.8458], ["O", 0.9514, 0.8612, 0.7545], ["O", 0.4421, 0.2532, 0.5405], ["Dy", 0.2339, 0.5669, 0.7529], ["O", 0.9563, 0.0005, 0.4704], ["Dy", 0.3027, 0.2778, 0.8248], ["Dy", 0.9386, 0.3727, 0.7853], ["O", 0.1825, 0.0661, 0.4447], ["O", 0.5656, 0.9342, 0.6561], ["O", 0.7022, 0.7122, 0.7858], ["O", 0.0965, 0.3502, 0.4452], ["O", 0.1227, 0.1755, 0.8539], ["O", 0.5715, 0.2659, 0.7246], ["O", 0.6655, 0.2511, 0.9004], ["Si", 0.5795, 0.6673, 0.5567], ["O", 0.5215, 0.3382, 0.6196], ["O", 0.2007, 0.6999, 0.8167], ["Dy", 0.5754, 0.1578, 0.6626], ["O", 0.6779, 0.2367, 0.4553], ["O", 0.9934, 0.5972, 0.754], ["O", 0.7151, 0.9841, 0.7346], ["Dy", 0.8937, 0.8099, 0.5091], ["O", 0.0708, 0.7005, 0.4762], ["Dy", 0.6768, 0.1541, 0.7844], ["Si", 0.5402, 0.4193, 0.7436], ["O", 0.1506, 0.4005, 0.7928], ["O", 0.8393, 0.6108, 0.4724], ["O", 0.384, 0.751, 0.6717], ["O", 0.3495, 0.9578, 0.9768], ["Si", 0.2009, 0.2867, 0.6617], ["O", 0.2175, 0.3534, 0.612], ["O", 0.4248, 0.8609, 0.8439], ["Si", 0.3078, 0.8254, 0.8061], ["O", 0.2392, 0.243, 0.9768], ["O", 0.5239, 0.8444, 0.4419], ["O", 0.0434, 0.0439, 0.6164], ["O", 0.5737, 0.4975, 0.5533], ["O", 0.9673, 0.0062, 0.6885], ["Si", 0.0498, 0.8393, 0.918], ["O", 0.1606, 0.5234, 0.975], ["O", 0.3376, 0.9029, 0.6056], ["O", 0.7886, 0.1619, 0.6448], ["Dy", 0.2536, 0.2599, 0.5074], ["O", 0.1621, 0.9246, 0.8897], ["Si", 0.6969, 0.5692, 0.8121], ["O", 0.3812, 0.7798, 0.7617], ["Dy", 0.7829, 0.1301, 0.5062], ["O", 0.4089, 0.4237, 0.7753], ["O", 0.4647, 0.7327, 0.527], ["Dy", 0.1955, 0.9171, 0.6616], ["O", 0.9601, 0.7361, 0.8913], ["Dy", 0.8305, 0.124, 0.8814], ["Si", 0.956, 0.721, 0.7198], ["O", 0.2527, 0.4187, 0.6905], ["O", 0.105, 0.1451, 0.5402], ["Dy", 0.6061, 0.7711, 0.7237], ["O", 0.279, 0.7545, 0.4449], ["O", 0.0358, 0.2605, 0.6671], ["O", 0.5518, 0.4769, 0.9516], ["O", 0.0983, 0.7404, 0.6933], ["Dy", 0.8201, 0.4718, 0.5325], ["Si", 0.5547, 0.3337, 0.5678], ["Si", 0.9446, 0.1284, 0.6522], ["O", 0.431, 0.1521, 0.4432], ["Dy", 0.4516, 0.5749, 0.8993], ["O", 0.2876, 0.1458, 0.6684], ["Si", 0.5064, 0.2414, 0.9088], ["Si", 0.4987, 0.0129, 0.8479], ["O", 0.9629, 0.955, 0.9468], ["O", 0.5267, 0.5406, 0.708], ["O", 0.9865, 0.4844, 0.5769], ["O", 0.1344, 0.7686, 0.9572], ["O", 0.9552, 0.9675, 0.8397], ["O", 0.8516, 0.5384, 0.8288]]}, "structure_after_r2scan": {"lattice_angstrom": [[8.708, 4.354, 0.0], [-4.354, 8.708, 0.0], [0.0, 0.0, 31.018]], "sites_fractional": [["Si", 0.0304, 0.0125, 0.4252], ["Si", 0.3068, 0.1013, 0.4119], ["Si", 0.2156, 0.4053, 0.4138], ["Si", 0.4909, 0.4951, 0.416], ["Si", 0.4017, 0.7993, 0.413], ["Si", 0.6754, 0.8941, 0.426], ["Si", 0.5799, 0.1963, 0.4197], ["Si", 0.9326, 0.313, 0.4304], ["Si", 0.7722, 0.5881, 0.4264], ["Si", 0.1258, 0.7074, 0.4268], ["C", 0.2547, 0.2527, 0.3807], ["C", 0.3509, 0.9495, 0.3809], ["C", 0.4484, 0.6464, 0.3821], ["C", 0.5465, 0.3464, 0.3836], ["C", 0.6474, 0.0469, 0.3877], ["C", 0.748, 0.7485, 0.3907], ["C", 0.8517, 0.4482, 0.3915], ["C", 0.955, 0.1551, 0.3912], ["C", 0.0551, 0.8516, 0.3906], ["C", 0.1521, 0.5586, 0.3864], ["Si", 0.0979, 0.2014, 0.3506], ["Si", 0.1971, 0.8989, 0.35], ["Si", 0.2986, 0.6013, 0.349], ["Si", 0.4028, 0.3004, 0.3477], ["Si", 0.5041, 0.9999, 0.3493], ["Si", 0.6031, 0.6997, 0.3508], ["Si", 0.7033, 0.3973, 0.3523], ["Si", 0.8019, 0.1009, 0.354], ["Si", 0.9001, 0.8001, 0.3545], ["Si", 0.9978, 0.5026, 0.3529], ["C", 0.15, 0.05, 0.3158], ["C", 0.45, 0.15, 0.3158], ["C", 0.35, 0.45, 0.3158], ["C", 0.65, 0.55, 0.3158], ["C", 0.55, 0.85, 0.3158], ["C", 0.85, 0.95, 0.3158], ["C", 0.75, 0.25, 0.3158], ["C", 0.05, 0.35, 0.3158], ["C", 0.95, 0.65, 0.3158], ["C", 0.25, 0.75, 0.3158], ["Si", 0.0, 0.0, 0.2807], ["Si", 0.3, 0.1, 0.2807], ["Si", 0.2, 0.4, 0.2807], ["Si", 0.5, 0.5, 0.2807], ["Si", 0.4, 0.8, 0.2807], ["Si", 0.7, 0.9, 0.2807], ["Si", 0.6, 0.2, 0.2807], ["Si", 0.9, 0.3, 0.2807], ["Si", 0.8, 0.6, 0.2807], ["Si", 0.1, 0.7, 0.2807], ["C", 0.25, 0.25, 0.2457], ["C", 0.35, 0.95, 0.2457], ["C", 0.45, 0.65, 0.2457], ["C", 0.55, 0.35, 0.2457], ["C", 0.65, 0.05, 0.2457], ["C", 0.75, 0.75, 0.2457], ["C", 0.85, 0.45, 0.2457], ["C", 0.95, 0.15, 0.2457], ["C", 0.05, 0.85, 0.2457], ["C", 0.15, 0.55, 0.2457], ["Si", 0.1, 0.2, 0.2106], ["Si", 0.2, 0.9, 0.2106], ["Si", 0.3, 0.6, 0.2106], ["Si", 0.4, 0.3, 0.2106], ["Si", 0.5, 1.0, 0.2106], ["Si", 0.6, 0.7, 0.2106], ["Si", 0.7, 0.4, 0.2106], ["Si", 0.8, 0.1, 0.2106], ["Si", 0.9, 0.8, 0.2106], ["Si", 1.0, 0.5, 0.2106], ["C", 0.15, 0.05, 0.1755], ["C", 0.45, 0.15, 0.1755], ["C", 0.35, 0.45, 0.1755], ["C", 0.65, 0.55, 0.1755], ["C", 0.55, 0.85, 0.1755], ["C", 0.85, 0.95, 0.1755], ["C", 0.75, 0.25, 0.1755], ["C", 0.05, 0.35, 0.1755], ["C", 0.95, 0.65, 0.1755], ["C", 0.25, 0.75, 0.1755], ["Si", 0.0, 0.0, 0.1404], ["Si", 0.3, 0.1, 0.1404], ["Si", 0.2, 0.4, 0.1404], ["Si", 0.5, 0.5, 0.1404], ["Si", 0.4, 0.8, 0.1404], ["Si", 0.7, 0.9, 0.1404], ["Si", 0.6, 0.2, 0.1404], ["Si", 0.9, 0.3, 0.1404], ["Si", 0.8, 0.6, 0.1404], ["Si", 0.1, 0.7, 0.1404], ["C", 0.25, 0.25, 0.1053], ["C", 0.35, 0.95, 0.1053], ["C", 0.45, 0.65, 0.1053], ["C", 0.55, 0.35, 0.1053], ["C", 0.65, 0.05, 0.1053], ["C", 0.75, 0.75, 0.1053], ["C", 0.85, 0.45, 0.1053], ["C", 0.95, 0.15, 0.1053], ["C", 0.05, 0.85, 0.1053], ["C", 0.15, 0.55, 0.1053], ["Si", 0.0975, 0.1983, 0.0699], ["Si", 0.1952, 0.8993, 0.0692], ["Si", 0.3028, 0.598, 0.0706], ["Si", 0.404, 0.2996, 0.0697], ["Si", 0.4996, 0.9987, 0.0716], ["Si", 0.5993, 0.7008, 0.071], ["Si", 0.6947, 0.4013, 0.0692], ["Si", 0.7984, 0.1015, 0.0695], ["Si", 0.9044, 0.8019, 0.069], ["Si", 0.0005, 0.501, 0.0706], ["C", 0.1409, 0.0481, 0.0317], ["C", 0.4485, 0.1444, 0.0372], ["C", 0.3576, 0.4497, 0.0332], ["C", 0.6481, 0.5554, 0.0349], ["C", 0.5492, 0.8499, 0.0365], ["C", 0.8527, 0.9522, 0.0335], ["C", 0.7398, 0.2514, 0.0328], ["C", 0.0474, 0.3503, 0.0366], ["C", 0.9556, 0.6511, 0.0333], ["C", 0.2505, 0.7468, 0.0367], ["Si", 0.9818, 0.0288, 0.994], ["Si", 0.2991, 0.1013, 0.0016], ["Si", 0.2027, 0.3874, 0.003], ["Si", 0.4995, 0.5301, 0.9968], ["Si", 0.3934, 0.8142, 0.0031], ["Si", 0.7021, 0.8895, 0.0026], ["Si", 0.5938, 0.1693, 0.9987], ["Si", 0.892, 0.3162, 0.0021], ["Si", 0.8001, 0.6025, 0.0011], ["Si", 0.1179, 0.6722, 0.9999], ["O", 0.8492, 0.4589, 0.9767], ["O", 0.7324, 0.9176, 0.4739], ["O", 0.4353, 0.6801, 0.9736], ["O", 0.8413, 0.2384, 0.8286], ["O", 0.9235, 0.143, 0.7554], ["O", 0.1081, 0.8514, 0.5494], ["O", 0.7495, 0.7472, 0.9765], ["Si", 0.9059, 0.9912, 0.7358], ["Dy", 0.2565, 0.6945, 0.5279], ["O", 0.3522, 0.4452, 0.4434], ["Si", 0.132, 0.0045, 0.8464], ["O", 0.7015, 0.4288, 0.7755], ["Si", 0.4801, 0.8207, 0.634], ["O", 0.9373, 0.1827, 0.9735], ["O", 0.7509, 0.6803, 0.548], ["O", 0.4573, 0.0895, 0.8891], ["O", 0.2287, 0.9463, 0.8066], ["O", 0.7255, 0.272, 0.5562], ["O", 0.2518, 0.5979, 0.5961], ["O", 0.6193, 0.5401, 0.4447], ["O", 0.4791, 0.1017, 0.8063], ["Dy", 0.4153, 0.5164, 0.6446], ["O", 0.6078, 0.5578, 0.849], ["Si", 0.0516, 0.003, 0.5633], ["O", 0.4992, 0.2284, 0.9603], ["O", 0.5557, 0.692, 0.608], ["O", 0.2278, 0.4477, 0.531], ["O", 0.4221, 0.3524, 0.8845], ["Si", 0.1673, 0.4602, 0.5805], ["O", 0.8879, 0.9874, 0.5541], ["Dy", 0.9845, 0.7262, 0.8214], ["O", 0.8345, 0.704, 0.698], ["O", 0.8955, 0.3061, 0.4818], ["O", 0.658, 0.0273, 0.9756], ["O", 0.683, 0.0006, 0.8469], ["O", 0.9747, 0.8492, 0.7555], ["O", 0.4588, 0.2385, 0.5413], ["Dy", 0.2579, 0.5574, 0.7512], ["O", 0.9612, 0.9928, 0.4706], ["Dy", 0.3255, 0.2698, 0.823], ["Dy", 0.9618, 0.3614, 0.7851], ["O", 0.1831, 0.0658, 0.4444], ["O", 0.5869, 0.916, 0.6603], ["O", 0.7247, 0.7011, 0.7858], ["O", 0.096, 0.3524, 0.4449], ["O", 0.1486, 0.166, 0.8518], ["O", 0.596, 0.2533, 0.7252], ["O", 0.6813, 0.244, 0.9015], ["Si", 0.59, 0.6552, 0.5568], ["O", 0.5388, 0.3199, 0.6208], ["O", 0.2269, 0.6822, 0.8194], ["Dy", 0.5946, 0.1424, 0.6639], ["O", 0.6748, 0.2331, 0.458], ["O", 0.0184, 0.5866, 0.755], ["O", 0.7384, 0.9715, 0.7362], ["Dy", 0.9019, 0.8008, 0.5087], ["O", 0.0757, 0.6878, 0.4759], ["Dy", 0.6999, 0.1429, 0.7847], ["Si", 0.5654, 0.4084, 0.7431], ["O", 0.1743, 0.3901, 0.7909], ["O", 0.8446, 0.6028, 0.472], ["O", 0.4009, 0.7339, 0.6719], ["O", 0.3501, 0.9568, 0.9777], ["Si", 0.2189, 0.2752, 0.6622], ["O", 0.2343, 0.3406, 0.6123], ["O", 0.4452, 0.8502, 0.8453], ["Si", 0.3299, 0.8095, 0.8072], ["O", 0.2415, 0.2438, 0.9775], ["O", 0.5249, 0.8462, 0.4423], ["O", 0.0605, 0.0297, 0.6164], ["O", 0.5824, 0.4853, 0.5559], ["O", 0.9885, 0.9942, 0.6893], ["Si", 0.0576, 0.8394, 0.9182], ["O", 0.1589, 0.5246, 0.9759], ["O", 0.3626, 0.9015, 0.6087], ["O", 0.8068, 0.1465, 0.646], ["Dy", 0.273, 0.2444, 0.5066], ["O", 0.176, 0.9197, 0.8908], ["Si", 0.722, 0.5588, 0.812], ["O", 0.403, 0.7638, 0.7629], ["Dy", 0.7901, 0.1199, 0.5058], ["O", 0.4337, 0.4146, 0.7745], ["O", 0.4732, 0.7181, 0.5274], ["Dy", 0.2152, 0.9083, 0.662], ["O", 0.9729, 0.7317, 0.8917], ["Dy", 0.8468, 0.1156, 0.8823], ["Si", 0.9808, 0.7096, 0.7206], ["O", 0.2734, 0.4079, 0.6903], ["O", 0.127, 0.1297, 0.5406], ["Dy", 0.631, 0.7575, 0.723], ["O", 0.2797, 0.7555, 0.4449], ["O", 0.0535, 0.2481, 0.6674], ["O", 0.5556, 0.4767, 0.9515], ["O", 0.1243, 0.729, 0.6948], ["Dy", 0.8338, 0.4616, 0.5324], ["Si", 0.5702, 0.3199, 0.5688], ["Si", 0.9637, 0.1149, 0.6526], ["O", 0.4303, 0.1521, 0.4435], ["Dy", 0.4675, 0.5701, 0.8966], ["O", 0.3033, 0.134, 0.6702], ["Si", 0.5214, 0.2357, 0.9082], ["Si", 0.5172, 0.0038, 0.8479], ["O", 0.9686, 0.9598, 0.9449], ["O", 0.5524, 0.527, 0.7068], ["O", 0.004, 0.4727, 0.5758], ["O", 0.1315, 0.7739, 0.96], ["O", 0.9735, 0.9598, 0.8398], ["O", 0.8766, 0.5285, 0.8288]]}, "definitions": "The barrier for holes is the channel's valence edge less the insulator's, and that for electrons is the insulator's conduction edge less the channel's. By our own rule, the glass's valence edge passes over one filled level for every 20 anions, which in oxides usually puts it 0.2 to 0.7 eV under the highest, and with nitrogen can put it further. Its conduction edge passes over up to as many empty levels that are spread over fewer than ten atoms.", "run_times": ["r²SCAN and HSE06 on the channel's crystal in our DFT code (8 atoms): 9 s on 16 vCPUs (AMD EPYC).", "melt, quench and vibrations of the glass with PET-MAD, 6 runs (110 atoms): 1,764 to 3,794 s each on 4 vCPUs (AMD EPYC).", "r²SCAN relaxation of the glass in our DFT code, 6 runs (110 atoms): 126 to 556 s each on 16 vCPUs (AMD EPYC, Intel Xeon).", "levels of the glass in our DFT code, once with HSE06 and twice with dielectric-dependent PBE0, 6 runs (110 atoms): 210 to 660 s each on 16 vCPUs (AMD EPYC, Intel Xeon).", "melt and quench of the insulator on the channel with PET-MAD, 10 runs (238 atoms): 694 to 1,422 s each on 16 vCPUs (AMD EPYC, Intel Xeon).", "r²SCAN relaxation of the stack in our DFT code, 10 runs (238 atoms): 95 to 222 s each on 16 vCPUs (AMD EPYC, Intel Xeon)."]}